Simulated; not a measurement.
{"formula": "Mg2Ag9In", "space_group": "P4/mmm", "property": "plasma frequency and Fermi velocity", "method": {"name": "r²SCAN", "program": "The DFT code and BoltzTraP2 26.3.1", "known_error": "In our tests on 28 metals, its plasma frequencies missed the measured ones by 13% in the median and were mostly too high, most of all in the magnets Fe and FeSn, at 1.7 and 2.6 times the measured."}, "notes": ["BoltzTraP2 interpolated the bands from 4232 irreducible k-points. The sums over the Fermi surface are at 300 K, without spin–orbit coupling. The plasma frequency is Drude's, unscreened. All electrons are taken to have one mean free path λ, which isn't calculated. Correlations that make electrons heavier are left out."], "structure": {"cell": {"a": 4.143, "c": 12.422}, "sites": [["Mg", "2g", 0, 0, 0.336], ["Ag", "1c", 0.5, 0.5, 0], ["Ag", "2e", 0, 0.5, 0.5], ["Ag", "2h", 0.5, 0.5, 0.3361], ["Ag", "4i", 0, 0.5, 0.1716], ["In", "1a", 0, 0, 0]], "relaxed_in": "r²SCAN", "starting_structure": "a calculated one from the Alexandria database"}, "values": {"plasma_frequency_eV": 7.36, "rms_fermi_velocity_1e5_m_per_s": 11.7, "resistivity_times_mean_free_path_1e-16_ohm_m2": 11.1, "lowest_plasma_frequency_eV": 6.59, "highest_plasma_frequency_eV": 7.72, "resistivity_times_mean_free_path_along_best_axis_1e-16_ohm_m2": 10.2, "resistivity_times_mean_free_path_along_worst_axis_1e-16_ohm_m2": 13.3}, "ground_state": {"method": "r²SCAN", "program": "dft", "energy_above_hull_meV_per_atom": 5, "magnetic_order": "none"}, "notes_on_the_results": {"notes": ["The plasma frequency is 7.72 eV in the ab plane and 6.59 along c, with a root mean square of 7.36. On their own k-mesh, these sums have 0.27 states per eV and atom at the Fermi level.", "The resistivity times λ is 10.2 × 10⁻¹⁶ Ω m² in the ab plane and 13.3 along c, with a harmonic mean of 11.1."]}, "run_times": {"this_property": ["r²SCAN single point with band energies (12 atoms, 196 k-points, bands at 50 k-points): 23 s on 4 vCPUs (AMD EPYC).", "r²SCAN single point with band energies, 17 runs (12 atoms, 196 k-points): from 13 s (bands at 243 k-points) to 32 s (bands at 320 k-points) on 16 vCPUs (AMD EPYC), summing to 6.4 min.", "BoltzTraP2, band interpolation and Boltzmann transport, 5 runs (12 atoms, 7 bands): from 13 s (50 irreducible k-points) to 30 s (1,598 irreducible k-points) on 4 vCPUs (AMD EPYC), summing to 87 s.", "BoltzTraP2, band interpolation and Boltzmann transport (12 atoms, 7 bands, 4,232 irreducible k-points): 89 s on 32 vCPUs (Intel Xeon).", "Together these used 2.6 vCPU-hours."]}}